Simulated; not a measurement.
{"formula": "CsGd(SO4)2", "space_group": "P-3", "property": "band gap and magnetic moments under pressure", "method": {"name": "r²SCAN, from cells of slightly less and more volume with the shape and atoms relaxed, at 0 K", "program": "dft", "known_error": "In our tests of r²SCAN on nine mostly stiff crystals without moments, the gap's dE/d ln V was on average 1.0 eV from the measured one and its dE/dP 7 meV per GPa, though a soft crystal's error per GPa can be many times that, and those tests say nothing of a magnet's slopes."}, "notes": ["The remaining notes are on the crystal's structure and ground state.", "The gap in r²SCAN is typically 20 to 30% too narrow, by our tests.", "r²SCAN can choose the wrong magnetic order, or give one to a crystal that really has none."], "caution": "Some of these results are doubtful; see the notes after them.", "values": {"gap_slope_with_pressure_meV_per_GPa": 21.3, "gap_slope_with_log_volume_eV": -0.29, "least_direct_gap_slope_with_log_volume_eV": null, "log_moment_slope_with_log_volume": 0.0, "hydrostatic_bulk_modulus_GPa": 13.6}, "structure": {"cell": {"a": 5.361, "c": 8.753}, "sites": [["Cs", "1a", 0, 0, 0], ["Gd", "1b", 0, 0, 0.5], ["S", "2d", "1/3", "2/3", 0.2812], ["O", "2d", "1/3", "2/3", 0.1156], ["O", "6g", 0.1145, 0.3798, 0.3415]], "relaxed_in": "r²SCAN", "starting_structure": "a guess, made by putting other elements into another crystal's structure, and relaxing or resizing it with learned potentials"}, "ground_state": {"method": "r²SCAN", "program": "dft", "energy_above_hull_meV_per_atom": 0, "band_gap_eV": 4.75, "magnetic_order": "ferromagnetic", "kind_of_order_is_decided_in_this_method": false}, "notes_on_the_results": {"notes": ["With 2% less and more volume (steps of 0.02 in ln V), and the shape and atoms relaxed, in the same magnetic order, the pressure changes by +0.28 and −0.26 GPa, which is a bulk modulus of 13.6 GPa. Each 1% of volume changes a by 0.39% and c by 0.23%.", "The r²SCAN gap changes by +2 meV when squeezed and by −9 meV when stretched, so dE/d ln V is −0.29 eV and dE/dP is 21.3 meV per GPa. The two sides differ, so that slope is rough.", "The least direct gap changes by +4 meV when squeezed and by −13 meV when stretched. Those make no single slope. The squeezed side alone gives a dE/d ln V of −0.18 eV and the stretched side −0.64, and neither counts as a result.", "The integral of the spin density's size, which is 0.59 μB per atom, changes by 0.00% when squeezed and by 0.00% when stretched, so d ln m/d ln V is 0.00. The net moment doesn't change.", "A slope of under 1 eV in the volume is within the method's error, so even its sign is unsure.", "The remaining notes are on the crystal's structure and ground state.", "The magnetic order is undecided, since the lowest states are too close to rank with confidence."]}, "run_times": {"this_property": ["r²SCAN relaxation in a fixed cell, 5 runs (12 atoms, 192 k-points, spin-polarised): from 18 s (2 steps) to 31 s (6 steps) on 16 vCPUs (Intel Xeon), summing to 2.0 min.", "r²SCAN single point with band energies, 3 runs (12 atoms, 192 k-points, spin-polarised): from 15 s (bands at 38 k-points) to 23 s (bands at 48 k-points) on 16 vCPUs (Intel Xeon), summing to 55 s.", "Together these used 46 vCPU-minutes."]}}